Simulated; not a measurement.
{"formula": "Hf2RhCu", "space_group": "P4/mmm", "property": "relaxed structure and formation energy", "method": {"name": "r²SCAN", "program": "dft", "known_error": "On alloys and other crystals with few anions or none in our tests, it missed measured formation enthalpies by 0.05 eV per atom and volumes by 1.5% on average. Its competing phases and elements may have used any of our builds. Put on one zero, their energies agreed within 0.13 meV per atom in nine of ten, but about one magnetic run in fifty ended in another state."}, "notes": ["A learned potential took the relaxation's first steps, and DFT finished it. No distortion of lower symmetry was looked for, except any that an order of spins or orbitals brings, so the crystal may be unstable against one.", "The values with spin–orbit coupling rest on a further run, with no atom moved. All the others leave it out.", "The hull is built from a list of measured and predicted phases of these elements, in the same method. Most of those were relaxed by a learned potential and then loosely by DFT, which in a few left the potential's cell as it was.", "In our tests the cohesive energies of 22 transition metals missed by 0.4 eV per atom on average, and a compound carries its elements' errors in proportion.", "The states at the Fermi level are averaged over about 0.1 eV.", "The formation energy is relative to hcp Hf, fcc Rh and fcc Cu."], "values": {"formation_energy_eV_per_atom": -0.501, "energy_above_hull_meV_per_atom": 61, "cohesive_energy_eV_per_atom": 6.02, "band_gap_eV": 0.0, "states_at_fermi_level_per_eV_per_atom": 0.74, "unenhanced_sommerfeld_coefficient_mJ_per_K2_per_mol_of_atoms": 1.75, "density_g_per_cm3": 12.78, "volume_Å3_per_atom": 17.0, "magnetic_order": "none", "formation_energy_with_spin_orbit_eV_per_atom": -0.508, "band_gap_with_spin_orbit_eV": 0.0, "states_at_fermi_level_with_spin_orbit_per_eV_per_atom": 0.72, "dimensions_of_bonding": 3, "is_polar": false, "nearest_neighbours_Å": {"Hf–Cu": 2.81, "Hf–Rh": 2.81}, "neighbours": {"Hf": "4 Rh at 2.81 Å, 4 Cu at 2.81 Å and 6 Hf (2 at 3.23 and 4 at 3.25 Å)", "Rh": "8 Hf at 2.81 Å, 2 Rh at 3.23 Å and 4 Cu at 3.25 Å", "Cu": "8 Hf at 2.81 Å, 2 Cu at 3.23 Å and 4 Rh at 3.25 Å"}, "lowest_mixture_of_other_formulas": [{"formula": "HfRh", "space_group": "Cmcm", "share_of_atoms": 0.5, "formation_energy_eV_per_atom": -0.946, "structure_is_by_analogy": true}, {"formula": "Hf7Cu10", "space_group": "Cmce", "share_of_atoms": 0.327, "formation_energy_eV_per_atom": -0.19, "structure_is_from": "the Materials Project"}, {"formula": "Hf2Cu", "space_group": "I4/mmm", "share_of_atoms": 0.173, "formation_energy_eV_per_atom": -0.153, "structure_is_from": "the Materials Project"}], "energy_above_that_mixture_meV_per_atom": 61}, "structure": {"cell": {"a": 4.591, "c": 3.226}, "sites": [["Hf", "2e", 0, 0.5, 0.5], ["Rh", "1a", 0, 0, 0], ["Cu", "1c", 0.5, 0.5, 0]], "relaxed_in": "r²SCAN", "before_relaxation": {"source": "a calculated one from the Alexandria database", "space_group": "P4/mmm", "cell": {"a": 4.625, "c": 3.233}, "sites": [["Hf", "2e", 0, 0.5, 0.5], ["Rh", "1a", 0, 0, 0], ["Cu", "1c", 0.5, 0.5, 0]]}}, "notes_on_the_results": {"notes": ["Another structure of this formula, one from the Materials Project in space group Fm-3m, lies 14 meV per atom above the crystal.", "No lower state came from starting with parallel or opposed spins."]}, "run_times": {"relaxation_and_ground_state": ["The learned potential PET-MAD, first guess at the structure, which DFT may not use (4 atoms): 12 s on 4 vCPUs (AMD EPYC).", "r²SCAN single point, 11 runs: from 6 s (4 atoms, 448 k-points, light settings) to 20 s (8 atoms, 256 k-points, spin-polarised, light settings) on 4 vCPUs (AMD EPYC), summing to 2.2 min.", "r²SCAN relaxation (4 atoms, 512 k-points, 5 steps): 14 s on 4 vCPUs (AMD EPYC).", "r²SCAN relaxation (4 atoms, 3,000 k-points, 5 steps): 15 s on 16 vCPUs (AMD EPYC).", "r²SCAN single point with band energies (4 atoms, 648 k-points, bands at 282 k-points): 15 s on 4 vCPUs (AMD EPYC).", "r²SCAN single point with density of states (4 atoms, 2,000 k-points): 23 s on 4 vCPUs (AMD EPYC).", "r²SCAN+SOC single point with density of states (4 atoms, 2,000 k-points): 15 s on 16 vCPUs (AMD EPYC).", "Together these used 21 vCPU-minutes."]}}